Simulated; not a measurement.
{"formula": "Ca2MgSbO6", "space_group": "P2_1/c", "property": "magnetic moments under pressure", "method": {"name": "r²SCAN, from cells of slightly less and more volume with the shape and atoms relaxed, at 0 K", "program": "dft", "known_error": "In our tests of r²SCAN on three strongly magnetic metals, the net moment's fall with pressure was within 12% of the measured one in two of them, but three times too small in YFe₂, and in 29 crystals whose d ln m/d ln V was 1 or more, another meta-GGA found no magnetic order in half, and typically differed by a factor of two in the rest."}, "notes": ["The values leave out spin–orbit coupling.", "The remaining notes are on the crystal's structure and ground state.", "r²SCAN can give a metal moments that are too large, or that the real one lacks, and can choose the wrong order."], "caution": "The crystal's structure or ground state is in some doubt; see the notes after the results.", "structure": {"cell": {"a": 5.478, "b": 5.64, "c": 9.398, "beta": 124.52}, "sites": [["Ca", "4e", 0.2288, 0.053, 0.7459], ["Mg", "2a", 0, 0, 0], ["Sb", "2d", 0.5, 0, 0.5], ["O", "4e", 0.1646, 0.2001, 0.4531], ["O", "4e", 0.2503, 0.7161, 0.4465], ["O", "4e", 0.3516, 0.0304, 0.2546]], "relaxed_in": "r²SCAN", "starting_structure": "a calculated one from the Alexandria database"}, "values": {"log_moment_slope_with_log_volume": 0.14, "hydrostatic_bulk_modulus_GPa": 134}, "ground_state": {"method": "r²SCAN", "program": "dft", "energy_above_hull_meV_per_atom": 75, "magnetic_order": "ferromagnetic", "kind_of_order_is_decided_in_this_method": false}, "notes_on_the_results": {"notes": ["With 2% less and more volume (steps of 0.02 in ln V), and the shape and atoms relaxed, in the same magnetic order, the pressure changes by +2.79 and −2.55 GPa, which is a bulk modulus of 134 GPa. Each 1% of volume changes a by 0.33%, b by 0.33% and c by 0.36%, and the angles too.", "The integral of the spin density's size, which is 0.11 μB per atom, changes by −0.29% when squeezed and by +0.29% when stretched, so d ln m/d ln V is 0.14. The net moment doesn't change.", "The remaining notes are on the crystal's structure and ground state.", "The magnetic order is undecided, since the lowest states are too close to rank with confidence.", "The crystal's carriers and moments are those of holes in its anions' p bands. A functional without exact exchange spreads such holes too far, and so can a hybrid on the same symmetric structure. A real crystal would probably trap them, on single anions or in bonds between two, and not be a magnetic metal."]}, "run_times": {"this_property": ["r²SCAN relaxation in a fixed cell, 9 runs (20 atoms, 378 k-points, spin-polarised): from 32 s (1 step) to 66 s (4 steps) on 16 vCPUs (AMD EPYC), summing to 7.9 min."]}}